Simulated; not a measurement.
{"formula": "LaAc5P6", "space_group": "C2/m", "property": "orbital make-up of the electronic states", "method": {"name": "r²SCAN+rVV10, with Löwdin's projections of the states", "program": "our DFT code", "known_error": "In our tests on 61 crystals, our DFT code and VASP agreed within 0.05 eV on a centre and 1 point on a share nine times in ten, but another choice of orbitals often changes a share by 10 to 60% of itself, and typically moves a centre by 0.1 eV, or by 0.3 for an early metal's d and 0.7 for a metal's p."}, "notes": ["Our DFT code projects the states on free atoms' orbitals, made orthogonal by Löwdin's method, and our own script averages over energy, so counts and shares are approximate.", "A shell's centre is the mean energy of the middle 80% of its filled states, over all its element's atoms, and its marks are the means around their 10% and 90% points. Its count includes its share of the bonds, so a formally empty shell has one too.", "The shares of the highest filled and the lowest empty state are means over any states that are degenerate with them. Those within 0.3 eV can differ, since a flatter band nearby can outweigh that state.", "The rest of the states lies in shells that aren't named, such as most elements' outer s, or in no orbital, as between the atoms. Most metals' empty p shells aren't projected on, so their neighbours' counts and shares take in part of that weight.", "The d shells of La and Ac are wide enough to take in part of the neighbours' states, so their weight in the filled states can be too high.", "The f shell of La is empty in the free atom, so its count is mixed in from other states, and its weight in the filled states depends much on the projection.", "The f shell of Ac is empty in the free atom, so its count is mixed in from other states, and its weight in the filled states depends much on the projection.", "r²SCAN puts the empty f levels of Ac too low, so their share of the lowest empty states can be too high.", "The values leave out spin–orbit coupling."], "caution": "The crystal's structure or ground state is in some doubt; see the notes after the results.", "structure": {"cell": {"a": 7.656, "b": 13.261, "c": 7.657, "beta": 109.48}, "sites": [["La", "2a", 0, 0, 0], ["Ac", "2d", 0, 0.5, 0.5], ["Ac", "4g", 0, 0.3335, 0], ["Ac", "4h", 0, 0.1668, 0.5], ["P", "4i", 0.2456, 0, 0.7532], ["P", "8j", 0.2462, 0.164, 0.2469]], "relaxed_in": "r²SCAN+rVV10", "starting_structure": "a calculated one from the Alexandria database"}, "values": {"filled_shells": {"La 5d": {"electrons_per_atom": 1.8, "centre_eV": null, "lower_mark_eV": null, "upper_mark_eV": -0.7}, "La 4f": {"electrons_per_atom": 0.2, "centre_eV": -0.92, "lower_mark_eV": -3.8, "upper_mark_eV": -0.3}, "Ac 6d": {"electrons_per_atom": 1.9, "centre_eV": null, "lower_mark_eV": null, "upper_mark_eV": -0.7}, "Ac 5f": {"electrons_per_atom": 0.4, "centre_eV": -2.2, "lower_mark_eV": -8.4, "upper_mark_eV": -0.4}, "P 3p": {"electrons_per_atom": 3.9, "centre_eV": -1.27, "lower_mark_eV": -3.2, "upper_mark_eV": -0.5}}, "shares_within_0.3_eV_of_the_valence_band_top_percent": {"P 3p": 73, "Ac 5f": 12, "Ac 6d": 9, "La 4f": 2, "La 5d": 1, "the rest": 3}, "shares_within_0.3_eV_of_the_conduction_band_bottom_percent": {"Ac 6d": 71, "La 5d": 13, "P 3p": 10, "Ac 5f": 4, "La 4f": 1, "the rest": 2}, "shares_of_the_highest_filled_state_percent": {"P 3p": 78, "Ac 5f": 17, "La 4f": 3, "the rest": 2}, "shares_of_the_lowest_empty_state_percent": {"Ac 6d": 83, "La 5d": 16, "the rest": 2}}, "ground_state": {"method": "r²SCAN+rVV10", "program": "our DFT code", "energy_above_hull_meV_per_atom": 6, "magnetic_order": "none"}, "notes_on_the_results": {"notes": ["Part of La 5d lies far down, among the s bands, which pull its lower mark down to −8.0 eV, and can pull its centre too, which comes out at −1.97 eV, so neither is given as a value.", "Part of Ac 6d lies far down, among the s bands, which pull its lower mark down to −9.1 eV, and can pull its centre too, which comes out at −2.45 eV, so neither is given as a value.", "Energies are from the valence-band top, and states are counted down to −12 eV, or −17 for La 5d, Ac 6d and P 3p. A shell may have gaps between its marks, so its centre is a mean and needn't be a level. Weight in a distant band can pull a mark far out, and the centre too.", "The remaining notes are on the crystal's structure and ground state.", "In r²SCAN+rVV10, a gap as narrow as this crystal's is often half the real one, or less."]}, "run_times": {"this_property": ["Our DFT code, r²SCAN+rVV10 single point with density of states (12 atoms, 100 k-points, 648-point k-mesh for the density of states): 43 s on 16 vCPUs (AMD EPYC)."]}}